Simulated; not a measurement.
{"property": "adsorption energy", "adsorbate": "MoO2Cl2", "adsorbate_name": "dichlorodioxomolybdenum", "adsorbate_formula": "Cl2MoO2", "surface": "bare Ru(10-10)", "definition": "The energy of the slab with one adsorbate, less those of the relaxed clean slab and the free adsorbate, so that a negative one means binding. It has no zero-point, thermal or spin–orbit term.", "method": "Plane-wave PAW DFT, with a dipole correction and Gaussian smearing of 0.2 eV, extrapolated to none. r²SCAN+rVV10 relaxed the slabs at a cutoff of 570 eV with a Γ-centred 3×3 mesh. rev-vdW-DF2 and vdW-DF2 each relaxed the lowest structure and its references again, with no search of its own (so a looser form may be lower in it) and with the slab scaled to its own lattice, at 510 eV (570 for vdW-DF2). The free adsorbate is in a box, at Γ with 0.01 eV of smearing. The DFT code's cutoffs are the middle of a smooth edge, and its single points have its search for lower electronic states. The slab's runs have no spin, though r²SCAN+rVV10 would lower the clean one's free energy at this smearing by 0.22 eV by making it magnetic, which is probably an artefact.", "slab": "The slab was cut from the bulk crystal, with 8 atomic layers. The lowest 4 are held at the bulk's places. Its cell has 64 Ru, and one adsorbate on one side, which is 1.09 per nm².", "search": "The learned potential PET-MAD with D3 and another learned potential proposed poses from 208 starts and 48 further moves. DFT took a few steps in 12 trials, and went on to relax 5. The search was for the whole molecule, and didn't look for its reactions, whose products may lie much lower. Starts were put in contact, so a barrier may lie between the gas and a structure here.", "known_errors": "Against 16 measured energies of NH₃ and small organic molecules on Cu, Ag, Au and Pt, r²SCAN+rVV10 failed our check. It missed them by 0.22 eV on average (31% of their mean), always binding too strongly, and changes between like cases by 0.22 eV (42%). The other methods' errors in the energies were 11% in rev-vdW-DF2, 34% in vdW-DF2 and 55% in RPBE (4 cases). None of those adsorbates had Cl or Mo. Against the RPA on its own structures, on Cu, Ru, Mo and TiN, r²SCAN+rVV10 bound molecules more strongly by 0.42 eV on average (44%, in 38 cases), and atoms and radicals by 0.45 eV (12%, in 17). rev-vdW-DF2 did so by 21% and 13%. In 70 random cases, two searches that were at least as thorough as this one differed by over 0.05 eV in five (by up to 1.2 eV, or about 50%), and in a sixth only one of them found a minimum with the molecule whole. So a lower structure is missed in a few per cent or more. In 25 cases, 1.3 to 2 times the area moved the energy by 0.02 eV on average (1%), and 0.19 at most. On ten metallic faces two more held layers moved CO's and O's energies by 0.06 eV on average (2%), and by 0.13 at most.", "adsorption_energy_eV": {"r²SCAN+rVV10": -4.95, "rev-vdW-DF2": -4.43, "vdW-DF2": -3.01}, "agreement": "The 3 functionals agree on the sign. They span 1.94 eV, or 39% of r²SCAN+rVV10's value.", "lower_product_from_another_start": {"about": "So in r²SCAN+rVV10 the whole adsorbate is at best metastable. The barrier to this wasn't calculated and may be high, and other products may lie lower.", "binding": "It is split into ClMoO2 (bonded to the surface's Ru) and Cl (bonded to the surface's Ru). Within the adsorbate 1 Mo–Cl bond opened.", "energy_from_the_same_zero_eV": {"r²SCAN+rVV10": -5.09, "rev-vdW-DF2": -4.55, "vdW-DF2": -3.14}}, "log10_of_the_desorption_rate_per_s": {"about": "Only an estimate, which takes the binding energy for the barrier. Its prefactor of 1e16 per second is assumed, and could be off by two or three powers of ten. Each 0.1 eV of error in the energy is about another, and r²SCAN+rVV10 mostly binds too strongly, so the true rate is probably higher, and may lie outside the range. A reaction may come first.", "150 °C": {"r²SCAN+rVV10": -43, "range_over_the_functionals": [-43, -20]}, "300 °C": {"r²SCAN+rVV10": -28, "range_over_the_functionals": [-28, -10]}}, "in_r²SCAN+rVV10": {"geometry": {"about": "A bond here is a distance within 0.4 Å of the sum of two covalent radii, or 0.3 Å with H.", "binding": "Its Mo is bonded to 4 Ru of the surface; 1 of its O is bonded to 1 Ru of the surface; 1 of its O is bonded to 2 Ru of the surface; 2 of its Cl are each bonded to 2 Ru of the surface.", "bonds_to_the_surface": {"adsorbate Mo (which had bonds to 2 Cl and 2 O) to surface Ru": {"ang": [2.54, 2.64, 2.67, 2.81], "bond_index_ICOBI": [0.63, 0.42, 0.44, 0.45]}, "adsorbate O (which had bonds to 1 Mo) to surface Ru": {"ang": [1.97, 1.99, 2.26], "bond_index_ICOBI": [0.53, 0.48, 0.21]}, "adsorbate Cl (which had bonds to 1 Mo) to surface Ru": {"ang": [2.49, 2.52, 2.53, 2.58], "bond_index_ICOBI": [0.27, 0.25, 0.22, 0.2]}}, "height_of_its_lowest_Mo_over_the_outermost_Ru_ang": 1.51, "its_most_changed_bonds_free_and_adsorbed_ang": {"Mo–Cl": [[2.249, 2.606], [2.249, 2.569]], "Mo–O": [[1.675, 1.928], [1.675, 1.887]]}, "largest_move_in_the_slab_but_for_H_ang": {"Ru": 0.17}, "shortest_distance_to_its_periodic_images_ang": 5.75}, "parts_of_the_energy_eV": {"straining_the_slab": 0.44, "straining_the_adsorbate": 6.31, "between_its_periodic_images_without_the_slab": 0.01, "joining_the_two_in_those_shapes": -11.71}, "rVV10's_term_within_the_whole_eV": -0.8, "bader_charges_e": {"net_on_the_adsorbate's_atoms": -1.46, "at_its_closest_bonds_before_and_after": {"adsorbate Mo (which had bonds to 2 Cl and 2 O)": [2.46, 1.55], "adsorbate Cl (which had bonds to 1 Mo)": [-0.48, -0.55], "adsorbate O (which had bonds to 1 Mo)": [-0.75, -0.95], "surface Ru": [-0.03, 0.06]}}, "dipole_of_the_free_adsorbate_debye": 1.22, "work_function_clean_and_covered_eV": [4.83, 4.99], "d_band_centre_of_the_clean_site_from_the_fermi_level_eV": {"Ru": -1.82}, "vibrations": {"about": "Harmonic and unscaled. The slab is fixed but for atoms bonded to the adsorbate (unless 6.5 or more times as heavy as their partner), so some modes are partly the slab's. The zero-point change is with all of it fixed. The adsorbed list has only modes with over 12% of their kinetic energy on the adsorbate. Modes against the surface are rough, and those under 100 cm⁻¹ aren't listed.", "free_per_cm": [1036, 1007, 458, 440, 344, 240, 207, 177, 117], "adsorbed_per_cm": [539, 518, 449, 430, 291, 265, 251, 245, 236, 222, 221, 213, 203, 194, 190, 185, 181, 175, 166, 164, 157, 152, 146, 144, 139, 136, 127, 124, 122, 115, 102], "change_of_zero_point_energy_on_adsorption_eV": -0.02}, "other_relaxed_structures": [{"binding": "Its Mo is bonded to 3 Ru of the surface; 2 of its O are each bonded to 1 Ru of the surface; 2 of its Cl are each bonded to 1 Ru of the surface.", "closest_bonds": ["adsorbate Mo (which had bonds to 2 Cl and 2 O) to surface Ru, 2.47 Å", "adsorbate O (which had bonds to 1 Mo) to surface Ru, 1.98 Å"], "energy_from_the_same_zero_eV": -4.94}, {"binding": "Its Mo is bonded to 2 Ru of the surface; 2 of its O are each bonded to 1 Ru of the surface; 2 of its Cl are each bonded to 1 Ru of the surface.", "closest_bonds": ["adsorbate Mo (which had bonds to 2 Cl and 2 O) to surface Ru, 2.53 Å", "adsorbate O (which had bonds to 1 Mo) to surface Ru, 1.97 Å"], "energy_from_the_same_zero_eV": -4.91}, {"binding": "Its Mo is bonded to 4 Ru of the surface; 2 of its O are each bonded to 2 Ru of the surface; 1 of its Cl is bonded to 1 Ru of the surface; 1 of its Cl is bonded to 2 Ru of the surface.", "closest_bonds": ["adsorbate Mo (which had bonds to 2 Cl and 2 O) to surface Ru, 2.50 Å", "adsorbate Mo (which had bonds to 2 Cl and 2 O) to surface Ru, 2.58 Å"], "energy_from_the_same_zero_eV": -4.84}], "structure": {"about": "In Å, from the slab's nearest atom, with z along the outward normal.", "cell_ang": [[10.788, 0.0, 0.0], [-5.394, 8.504, 0.0], [0.0, 0.0, 29.0]], "adsorbate": ["Mo 2.33 -2.05 1.42", "O 1.16 -3.58 1.45", "O 0.99 -0.73 1.54", "Cl 4.04 -0.22 1.99", "Cl 4.15 -3.82 2.02"], "nearest_atoms_of_the_slab": ["Ru 0.00 0.00 0.00", "Ru -0.03 -4.14 -0.04", "Ru 2.70 -4.19 -0.09", "Ru 5.40 -4.20 -0.10", "Ru 5.40 0.07 -0.11", "Ru 2.72 0.08 -0.14", "Ru 1.36 -2.06 -0.93", "Ru 4.04 -2.07 -0.83", "Ru 1.33 -6.34 -0.84", "Ru -1.36 -2.06 -0.85", "Ru 4.07 2.24 -0.84", "Ru 1.33 2.21 -0.84", "Ru 4.06 -6.35 -0.83", "Ru 1.33 -4.20 -2.37"]}}, "as_the_other_functionals_relaxed_it": {"rev-vdW-DF2": {"lattice_longer_by_percent": 0.5, "bond_from_its_Mo_to_Ru_ang": 2.55}, "vdW-DF2": {"lattice_longer_by_percent": 3.6, "binding": "Its Mo is bonded to 2 Ru of the surface; 2 of its O are each bonded to 1 Ru of the surface; 2 of its Cl are each bonded to 1 Ru of the surface.", "bond_from_its_Mo_to_Ru_ang": 2.62}}, "orbital_levels_from_the_vacuum_eV": {"about": "An empty level within 1.2 eV of the vacuum is left out.", "r²SCAN+rVV10": {"free_adsorbate": {"highest_filled": -8.68, "lowest_empty": -4.51}}}, "runs_below": "They are those on the slab with its adsorbate, and any that ran out of memory. The references' had like inputs, and are left out with their warnings. The first steps were stopped after six on purpose, which the DFT code can call a failure.", "run_times": ["relaxations with a learned potential, and not DFT (69 atoms): 30 s on one shared H100.", "search for poses with the learned potential PET-MAD-S 1.6.0 and D3 (69 atoms): 927 s on 16 vCPUs (AMD EPYC).", "r²SCAN+rVV10 first steps from several poses in the DFT code, 4 runs (69 atoms): 1,370 to 3,098 s each on 8 vCPUs (Intel Xeon).", "r²SCAN+rVV10 relaxation, 3 runs (69 atoms): 380 to 510 s each on 8 vCPUs (AMD EPYC, Intel Xeon).", "r²SCAN+rVV10 forces at displaced structures, for vibrations, in the DFT code (69 atoms): 8,684 s on 8 vCPUs (AMD EPYC).", "run in the DFT code that needed more memory: 482 s on 8 vCPUs (AMD EPYC).", "r²SCAN+rVV10 single point (69 atoms): 500 s on 16 vCPUs (AMD EPYC).", "r²SCAN+rVV10 single point, 4 runs (69 atoms): 330 to 785 s each on 8 vCPUs (AMD EPYC, Intel Xeon).", "rev-vdW-DF2 relaxation, 2 runs (69 atoms): 287 to 321 s each on 8 vCPUs (AMD EPYC, Intel Xeon).", "rev-vdW-DF2 single point, 2 runs (69 atoms): 112 to 205 s each on 8 vCPUs (AMD EPYC, Intel Xeon).", "vdW-DF2 relaxation, 2 runs (69 atoms): 730 to 1,212 s each on 8 vCPUs (AMD EPYC, Intel Xeon).", "vdW-DF2 single point, 2 runs (69 atoms): 108 to 190 s each on 8 vCPUs (AMD EPYC, Intel Xeon)."]}